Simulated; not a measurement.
{"formula": "Cs2SrI4", "space_group": "C2/m", "property": "band gap", "method": {"name": "HSE06, without phonons or spin–orbit coupling, but for the values that name the coupling", "program": "dft"}, "notes": ["The change that spin–orbit coupling makes to the gap is from HSE06 made self-consistent with it.", "Coordinates of k are in the reciprocal axes of the conventional cell."], "values": {"band_gap_eV": 4.48, "gap_type": "indirect", "valence_top_at": "Γ", "conduction_bottom_at": "zone-boundary point k = (1, 0, 0)", "least_direct_gap_eV": 4.69, "least_direct_gap_at": "Γ", "band_gap_with_spin_orbit_eV": 4.23, "least_direct_gap_with_spin_orbit_eV": 4.44}, "structure": {"cell": {"a": 14.782, "b": 4.915, "c": 10.254, "beta": 115.59}, "sites": [["Cs", "4i", 0.3458, 0, 0.3309], ["Sr", "2a", 0, 0, 0], ["I", "4i", 0.0655, 0, 0.3467], ["I", "4i", 0.3406, 0, 0.9442]], "relaxed_in": "r²SCAN+rVV10", "starting_structure": "a calculated one from the Alexandria database"}, "ground_state": {"method": "r²SCAN+rVV10", "program": "dft", "energy_above_hull_meV_per_atom": 13, "band_gap_eV": 3.9, "band_gap_with_spin_orbit_eV": 3.67, "magnetic_order": "none"}, "notes_on_the_results": {"on_the_method": {"known_error": "In our tests on ten ionic halides to which it gave 4 to 6 eV, HSE06 was 1.1 to 2.6 eV narrower than the measured band gap."}}, "run_times": {"this_property": ["HSE06 single point with band energies (7 atoms, 24 k-points, bands at 4 k-points): 30 s on 16 vCPUs (Intel Xeon).", "HSE06 single point (7 atoms, 16 k-points): 11 s on 16 vCPUs (Intel Xeon).", "HSE06+SOC single point (7 atoms, 16 k-points): 35 s on 16 vCPUs (Intel Xeon).", "Together these used 20 vCPU-minutes."]}}